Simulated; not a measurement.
{"material": "amorphous Ge₂₆Te₃₉Se₃₅", "nominal_atomic_percent": {"Ge": 26.0, "Se": 35.0, "Te": 39.0}, "how_its_cells_were_made": "A learned potential (a NEP) cooled 6 melts of about 100 atoms (starting temperature 1200 K) at 0.7 K/ps, under 0.3 GPa, and another, PET-MAD, annealed them. VASP, in r²SCAN+rVV10 without spin, then relaxed each glass's atoms and volume at 0 K. The melts were cooled under a load, which was chosen to bring six trial glasses near their measured densities. So fast a quench leaves more disorder than a real glass has, and the composition may really crystallise or unmix.", "cell": "Number 4 of 6. One cell's values scatter about the glass's.", "atoms_in_the_cell": {"Ge": 26, "Se": 35, "Te": 39}, "structure": {"method": "A learned potential's quench, last relaxed in r²SCAN+rVV10 by our DFT code.", "cubic_cell_side_angstrom": 14.909, "positions_angstrom": {"Ge": [[13.3, 11.41, 13.6], [13.24, 2.3, 7.13], [3.82, 6.87, 2.37], [4.63, 3.98, 8.69], [9.89, 9.86, 14.26], [7.18, 4.9, 11.0], [13.52, 5.52, 9.0], [1.21, 2.55, 9.25], [8.67, 6.67, 7.79], [9.8, 0.29, 2.53], [12.19, 7.6, 1.18], [7.07, 1.55, 9.49], [3.11, 13.12, 2.41], [1.81, 6.06, 8.1], [13.65, 8.91, 10.53], [12.51, 0.83, 3.94], [2.62, 12.41, 5.92], [3.33, 9.58, 3.77], [1.6, 9.46, 9.53], [4.93, 1.0, 6.45], [5.77, 5.6, 14.66], [3.75, 2.42, 0.79], [6.53, 1.1, 3.38], [1.39, 13.63, 14.18], [13.99, 13.77, 6.45], [9.7, 7.46, 4.86]], "Se": [[6.12, 6.48, 1.98], [9.08, 4.97, 9.52], [2.92, 11.4, 9.84], [3.06, 14.34, 4.64], [12.23, 3.55, 8.91], [12.4, 0.12, 7.68], [7.78, 6.18, 5.59], [1.43, 10.82, 4.55], [0.72, 2.43, 6.96], [13.02, 11.76, 5.73], [0.84, 8.49, 11.59], [3.49, 2.28, 9.93], [5.95, 3.28, 0.08], [6.53, 2.98, 7.61], [2.69, 5.23, 1.02], [9.33, 0.89, 9.28], [14.31, 13.44, 12.88], [14.81, 1.02, 10.43], [10.61, 14.48, 4.64], [3.07, 8.06, 8.29], [3.14, 8.96, 1.48], [1.03, 14.26, 1.49], [11.45, 8.12, 13.85], [3.43, 7.35, 4.67], [14.66, 14.91, 4.49], [12.22, 7.0, 10.33], [10.83, 7.35, 6.98], [9.34, 11.23, 6.33], [8.52, 13.46, 1.51], [5.28, 5.88, 9.94], [6.54, 2.63, 11.54], [3.34, 4.69, 6.86], [14.42, 9.8, 8.46], [8.45, 2.25, 2.57], [12.35, 10.66, 11.48]], "Te": [[7.36, 12.54, 8.73], [6.55, 10.7, 0.2], [7.75, 6.34, 13.12], [10.56, 0.15, 13.22], [10.29, 2.76, 12.25], [3.48, 6.48, 13.79], [5.53, 10.91, 4.18], [2.77, 11.45, 14.19], [7.97, 14.78, 14.31], [8.95, 13.65, 10.69], [4.72, 11.13, 6.8], [13.21, 9.71, 2.31], [5.26, 3.21, 4.34], [13.97, 2.52, 12.33], [14.53, 6.28, 6.75], [5.38, 14.45, 9.16], [10.7, 6.09, 2.79], [9.56, 9.66, 10.04], [0.85, 4.95, 10.4], [1.5, 2.55, 13.94], [13.06, 3.72, 0.6], [11.17, 12.08, 14.91], [12.12, 0.65, 1.37], [7.03, 14.58, 5.47], [2.77, 2.9, 3.34], [5.07, 0.05, 1.4], [10.48, 4.17, 14.58], [14.18, 6.25, 0.18], [4.93, 10.25, 11.1], [8.03, 10.53, 12.48], [1.2, 13.29, 7.92], [9.63, 9.99, 4.11], [12.41, 3.26, 4.89], [0.0, 9.9, 0.16], [11.45, 11.23, 7.76], [2.82, 0.42, 12.81], [8.36, 8.79, 1.12], [4.95, 12.45, 12.77], [7.33, 8.66, 8.79]]}}, "density": {"method": "The volume that VASP's r²SCAN+rVV10 gave after the learned potential's quench.", "known_error": "It was about 4% under the measured density in 32 chalcogenide glasses and films.", "g_per_cm3": 4.83}, "thermal_conductivity": {"method": "Calculated by the harmonic theory of Allen and Feldman, in r²SCAN+rVV10 without spin, by our plane-wave PAW DFT code. That relaxed the cell's atoms again at its volume, to 0.003 eV/Å, and found its force constants by perturbation theory, at 300 eV and Γ. They were interpolated to 4×4×4 wavevectors, with the long-ranged forces of the Born charges. A mode's diffusivity sums its couplings to the others by the heat flux, and we gave that sum's delta function a Gaussian's standard deviation of 0.33 meV, which is four spacings of the lower half of the modes. The modes have Bose–Einstein statistics, and the structure is frozen at every temperature. Anharmonicity, the long free paths of sound waves, any electrons' heat and a film's interfaces are left out.", "known_error": "It usually reads low, and it failed its check on changes. For about 35 chalcogenide glasses and films at room temperature, it gave a median of about 0.75 of the measured value, and 0.6 to 1.15 for eight in ten. Most bulk selenides read about 0.7, as did Ge₂Sb₂Te₅, the best-measured film, while one laboratory's films and two Te-rich glasses mostly read high. It followed the changes among bulk Ge–Ga–Se glasses, but among like tellurides it did worse than assuming none. Other temperatures are unchecked, and many such glasses soften or crystallise below 600 K.", "at_300_k_w_per_m_k": 0.13, "along_x_y_and_z_at_300_k_w_per_m_k": [0.125, 0.135, 0.129], "by_temperature_w_per_m_k": {"100 K": 0.12, "150 K": 0.126, "200 K": 0.128, "250 K": 0.129, "300 K": 0.13, "400 K": 0.13, "500 K": 0.131, "600 K": 0.131}}, "dielectric_response": {"method": "Perturbation theory in r²SCAN+rVV10 by our DFT code, on one shifted k-point, with the ions' part from the harmonic modes at Γ. One soft mode can dominate that part in a cell.", "known_error": "These weren't checked against measurements, and defect levels in a quenched cell's gap can inflate them. In 99 chalcogenide cells the electronic constant was a median 6% above that of a method in VASP, and the static one 9%. In this cell, the program warned that the k-points may be too few for this response.", "electronic_dielectric_constant": 10.5, "static_dielectric_constant": 18.5, "mean_born_charges_e": {"Ge": 2.42, "Se": -1.43, "Te": -0.33}}, "run_times": ["r²SCAN+rVV10 relaxation, perturbation theory with a field and Allen–Feldman sums in our DFT code (100 atoms): 2,734 s on 16 vCPUs (AMD EPYC)."]}